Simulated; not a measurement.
{"formula": "BaAg2GeTe3S", "space_group": "P1", "property": "band gap", "method": {"name": "HSE06, without phonons or spin–orbit coupling, but for the values that name the coupling", "program": "dft", "known_error": "In our tests on 80 compounds of Cu or Ag, HSE06 missed the measured gap by 0.35 eV on average, and was usually too narrow."}, "notes": ["The change that spin–orbit coupling makes to the gap is from HSE06 made self-consistent with it.", "Coordinates of k are in the reciprocal axes of the conventional cell."], "caution": "The crystal's structure or ground state is in some doubt; see the notes after the results.", "structure": {"cell": {"a": 6.524, "b": 7.013, "c": 6.829, "alpha": 114.2, "beta": 114.47, "gamma": 98.97}, "sites": [["Ag", "1a", 0, 0, 0], ["Ag", "1a", 0.2542, 0.241, 0.8432], ["Ba", "1a", 0.2477, 0.6668, 0.5414], ["Ge", "1a", 0.6744, 0.2162, 0.5119], ["Te", "1a", 0.6694, 0.2011, 0.1248], ["Te", "1a", 0.7518, 0.8579, 0.4951], ["Te", "1a", 1.0478, 0.5688, 0.9251], ["S", "1a", 0.3159, 0.2054, 0.4721]], "relaxed_in": "r²SCAN+rVV10", "starting_structure": "a calculated one from the Open Quantum Materials Database"}, "values": {"band_gap_eV": 0.63, "gap_type": "direct", "valence_top_at": "zone-boundary point k = (0.5, 0.5, −0.5)", "conduction_bottom_at": "zone-boundary point k = (0.5, 0.5, −0.5)", "least_direct_gap_eV": 0.63, "band_gap_with_spin_orbit_eV": 0.65, "least_direct_gap_with_spin_orbit_eV": 0.65}, "ground_state": {"method": "r²SCAN+rVV10", "program": "dft", "energy_above_hull_meV_per_atom": 49, "band_gap_eV": 0.23, "band_gap_with_spin_orbit_eV": 0.24, "magnetic_order": "none"}, "notes_on_the_results": {"notes": ["The coupling changes the ground state's gap by at most a third, and on average narrows its direct gaps by under a third of the least one, so the bands are taken not to be inverted by it.", "The remaining notes are on the crystal's structure and ground state.", "The crystal's relaxation moved far from the starting structure."]}, "run_times": {"this_property": ["HSE06 single point with band energies, 6 runs (8 atoms): from 27 s (3×3×3 k-mesh, bands at 4 k-points) to 46 s (4×4×4 k-mesh, bands at 2 k-points) on 16 vCPUs (AMD EPYC), summing to 3.7 min.", "HSE06 single point, 3 runs (8 atoms): from 51 s (3×3×3 k-mesh) to 2.7 min (4×4×4 k-mesh) on 16 vCPUs (AMD EPYC), summing to 5.4 min.", "HSE06+SOC single point with band energies, 2 runs (8 atoms, 48 k-points): 3.1 min (bands at 2 k-points) and 3.6 min (bands at 7 k-points) on 32 vCPUs (AMD EPYC).", "Together these used 6.0 vCPU-hours."]}}